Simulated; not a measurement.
{"material": "amorphous SiO₂/largely crystalline HfO₂ with an oxide layer of 75% Gd and 25% Ra", "family": "dipole layers between amorphous silica and largely crystalline hafnia", "design": {"dopant": "Gd", "codopant": "Ra", "share": 25}, "added_cations_1e14_per_cm2": {"Gd": 5.44, "Ra": 1.81}, "method": "Learned potentials made this structure. NEP89 quenched the two films, and PET-MAD relaxed them, and then, with every mass set to 25 u, melted the middle of the stack at 5000 K, held it at 3200 K for 4.5 ps, cooled it to 1400 K in 9 ps and then to 100 K, and relaxed it. r²SCAN in VASP at 420 eV (PAW, Γ point, dipole correction) then relaxed it for up to 12 steps, towards 0.12 eV/Å. Atoms tagged 0 stayed where the potentials put them, and those tagged 2 moved as one body. A threshold shift is the vacuum step of a blank, which is the same stack with a layer of HfO₂, less this stack's. The learned potential is poor for open 4f shells, so it melted Y in place of Gd, and only the DFT relaxation tells the two apart. There Gd is trivalent, with its 4f electrons held in the core, so their levels are left out of the gap. Our DFT code has no PAW file of Eu, Gd or Yb with 4f in the core, so VASP calculated these cells. The undoped ones are our DFT code's.", "check_against_measurements": "This method missed its check: for six elements, differences between mean shifts were 0.32 V off, where 0.25 was allowed and predicting no change gives 0.44. That supports a large change's direction, and not its size. The other quantities are unchecked. Measured with Gd alone, in other stacks: about −0.35 V from a cap of unknown dose, though +0.11 V without the gate's silicon overlayer (Caraveo-Frescas et al., Applied Physics Letters, 2012). No measured shift was compared for Ra.", "limits": "There is no silicon channel, gate metal or fixed charge, and the layer was put at the interface by hand. The potentials have no explicit long-range electrostatics. PET-MAD's energies favour large dipoles more than r²SCAN's do, so it probably exaggerates differences between layers. The slab's free faces can set its gap. The melt's height is fixed by an assumed volume for each oxide, which the added thickness mostly repeats.", "note": "This is one small glass. Its step scatters from glass to glass by 0.6 to 1.2 V, depending on the layer, so only the mean of many is a prediction. A state's shares are of its weight inside VASP's PAW spheres, and another division would give other shares.", "zero_of_the_shifts": "The blank only adds HfO₂ to HfO₂, which should shift nothing, yet its vacuum step lies 0.26 ± 0.05 V from that of the stack with no layer, for an unknown cause. So the zero of these shifts is unsure by about that much, and those from the blank were mostly more negative than the measured ones.", "threshold_shift_of_all_cells_V": {"mean": -0.665, "standard_error": 0.073, "cells": 128, "mean_from_the_stack_with_no_layer": -0.4}, "r2SCAN": {"vacuum_step_hafnia_less_silica_eV": 0.35, "slab_gap_eV": 3.485, "highest_filled_state_shares": {"Si": 0.0, "O": 0.93, "Hf": 0.07, "Ra": 0.0, "Gd": 0.01}, "lowest_empty_state_shares": {"Si": 0.0, "O": 0.21, "Hf": 0.74, "Ra": 0.0, "Gd": 0.05}, "threshold_shift_V": -0.746, "largest_force_left_eV_per_angstrom": 0.054, "dopants": {"Gd": {"effective_coordination_number": 5.31, "oxygen_bond_angstrom": 2.296, "share_of_its_oxygens_on_Si": 0.38, "share_of_its_oxygens_on_Hf": 0.66}, "Ra": {"effective_coordination_number": 6.83, "oxygen_bond_angstrom": 2.887, "share_of_its_oxygens_on_Si": 0.4, "share_of_its_oxygens_on_Hf": 0.73}}, "Si_O_Si_bridges": 42, "oxygens_on_one_Si": 12, "O_O_bonds": 0}, "structure_from_the_learned_potentials": {"cell_angstrom": [10.5, 10.5, 30.0], "elements": "Si O O Si Si Si Si O O Si Si O Si O O O O O O Si O O Si O O O O Si O Si O Si O O O O O O Si O O O Si O Si O Si Si O Si O Si Si O O Si O O O O O O O Si O Si O O O O O O O O O O Hf O O O O O O Hf Hf O Hf Hf Hf Hf O Hf O O Hf Hf Hf O O O O O O Hf Hf O O O O O O O Hf O O Hf O O O O O Hf O Hf O O O O O O O Hf O Hf O Hf Hf O O O Hf O Hf Hf Ra Gd O Gd O Ra O O O Gd O O O Gd O Gd Gd O O", "tags": "1110011111001010100011011001101010001010101110000111001010011011011101011112112112111111121112112111212211211121221112212111221212211211211122111111111111111111111", "positions_angstrom": [[2.151, 2.854, 15.191], [4.023, 4.362, 10.469], [5.332, 6.512, 11.363], [3.596, 3.694, 6.406], [5.059, 10.08, 8.226], [9.488, 3.107, 11.406], [1.971, 6.566, 11.991], [8.331, 0.337, 11.648], [2.159, 3.969, 16.387], [1.602, 9.463, 12.397], [6.963, 6.134, 7.994], [6.933, 4.547, 8.284], [9.748, 0.282, 10.968], [4.485, 0.013, 5.016], [2.318, 8.132, 11.836], [4.47, 0.942, 7.53], [10.352, 1.804, 11.039], [0.477, 1.61, 7.673], [4.698, 9.013, 7.078], [1.615, 8.083, 6.865], [1.863, 5.966, 10.489], [10.2, 5.828, 9.119], [4.222, 6.594, 6.359], [8.916, 2.563, 15.592], [8.174, 3.476, 10.532], [10.227, 4.294, 7.016], [6.672, 10.283, 8.393], [6.773, 7.201, 10.982], [4.857, 0.4, 11.933], [5.058, 1.201, 6.013], [9.092, 3.178, 13.004], [3.952, 9.093, 5.615], [9.939, 10.338, 9.447], [4.401, 7.62, 5.079], [2.312, 8.982, 5.656], [0.42, 6.954, 6.793], [1.586, 9.456, 14.011], [8.428, 6.353, 7.291], [4.298, 3.158, 9.436], [5.656, 6.439, 7.102], [0.029, 9.635, 11.917], [4.059, 3.789, 7.954], [3.71, 0.437, 10.734], [3.481, 1.877, 10.034], [7.264, 3.257, 9.209], [4.502, 2.638, 5.562], [7.608, 0.792, 7.494], [0.862, 3.185, 7.49], [8.03, 2.126, 8.365], [5.684, 9.591, 12.638], [6.57, 10.497, 13.689], [0.785, 4.936, 9.916], [9.959, 5.845, 7.532], [2.048, 3.235, 6.39], [6.559, 8.764, 11.495], [10.395, 0.1, 7.927], [6.96, 7.025, 9.377], [1.39, 3.783, 8.917], [3.802, 5.15, 5.758], [4.254, 9.876, 9.617], [0.743, 3.262, 14.39], [8.996, 0.065, 7.065], [0.748, 6.407, 12.98], [4.517, 5.163, 11.76], [0.916, 9.347, 7.666], [9.855, 2.436, 14.309], [5.832, 2.672, 9.66], [3.266, 5.769, 12.631], [6.688, 1.162, 6.178], [0.017, 4.337, 11.212], [2.917, 7.122, 7.274], [7.832, 6.515, 11.979], [1.458, 0.845, 20.774], [0.77, 0.264, 17.945], [7.244, 6.262, 19.422], [6.808, 0.312, 24.984], [9.236, 7.697, 16.261], [7.354, 2.533, 18.09], [8.738, 6.088, 23.344], [4.846, 7.072, 18.814], [4.81, 0.608, 18.774], [10.002, 4.048, 22.602], [6.51, 8.335, 20.902], [8.377, 4.272, 19.206], [0.751, 10.317, 15.673], [6.389, 3.964, 20.319], [0.668, 8.832, 18.669], [5.575, 5.953, 20.506], [0.138, 2.428, 21.557], [5.336, 5.888, 23.853], [9.102, 7.658, 21.195], [5.598, 2.552, 22.198], [9.07, 2.392, 20.318], [3.648, 9.48, 23.812], [5.741, 10.137, 20.371], [10.352, 5.967, 21.945], [7.674, 7.666, 22.638], [3.823, 4.977, 20.056], [7.287, 10.105, 19.043], [4.186, 2.298, 20.837], [6.72, 4.89, 24.828], [5.234, 6.951, 15.812], [0.44, 7.589, 23.108], [5.568, 9.931, 23.793], [2.938, 7.132, 19.678], [7.395, 7.992, 17.326], [7.482, 2.755, 22.894], [6.478, 6.01, 22.242], [2.784, 2.426, 18.467], [2.745, 9.01, 18.667], [2.06, 2.551, 22.728], [3.898, 7.225, 21.527], [2.812, 0.623, 22.556], [6.134, 7.959, 23.964], [7.961, 5.115, 17.366], [8.104, 8.224, 19.369], [1.851, 6.012, 18.425], [6.453, 0.344, 22.176], [4.694, 4.175, 22.83], [10.178, 0.876, 14.077], [3.581, 6.62, 24.356], [2.853, 4.087, 21.686], [0.842, 8.472, 16.574], [7.234, 3.521, 16.189], [8.616, 9.346, 23.255], [9.96, 0.88, 22.699], [10.086, 3.358, 18.153], [8.973, 2.475, 24.933], [9.704, 9.732, 19.884], [1.909, 5.714, 22.321], [4.528, 1.366, 23.38], [1.424, 3.994, 18.333], [9.257, 9.748, 15.808], [8.25, 1.004, 23.814], [1.23, 7.972, 20.526], [10.302, 9.323, 21.964], [8.374, 4.131, 24.029], [9.708, 5.292, 20.188], [1.38, 3.649, 20.399], [3.803, 10.164, 21.006], [2.531, 7.747, 23.111], [1.527, 9.678, 22.86], [2.753, 0.589, 19.25], [6.172, 6.278, 17.41], [5.629, 9.928, 16.331], [5.024, 2.945, 18.754], [5.954, 2.128, 15.496], [6.159, 6.558, 13.895], [5.442, 4.414, 17.22], [2.397, 6.498, 15.497], [7.367, 4.917, 14.717], [9.675, 7.554, 18.297], [2.353, 0.122, 11.534], [5.261, 2.305, 13.532], [2.03, 1.335, 15.756], [4.914, 8.524, 13.536], [10.156, 6.179, 15.49], [9.275, 5.696, 13.594], [3.368, 2.93, 14.156], [9.108, 1.198, 18.555], [8.646, 9.759, 13.545], [8.143, 7.69, 14.412], [5.462, 4.36, 12.764]]}, "structure_after_r2SCAN": {"cell_angstrom": [10.5, 10.5, 30.0], "elements": "Si O O Si Si Si Si O O Si Si O Si O O O O O O Si O O Si O O O O Si O Si O Si O O O O O O Si O O O Si O Si O Si Si O Si O Si Si O O Si O O O O O O O Si O Si O O O O O O O O O O Hf O O O O O O Hf Hf O Hf Hf Hf Hf O Hf O O Hf Hf Hf O O O O O O Hf Hf O O O O O O O Hf O O Hf O O O O O Hf O Hf O O O O O O O Hf O Hf O Hf Hf O O O Hf O Hf Hf Ra Gd O Gd O Ra O O O Gd O O O Gd O Gd Gd O O", "tags": "1110011111001010100011011001101010001010101110000111001010011011011101011112112112111111121112112111212211211121221112212111221212211211211122111111111111111111111", "positions_angstrom": [[2.232, 2.876, 15.12], [4.004, 4.388, 10.475], [5.281, 6.6, 11.233], [3.596, 3.694, 6.406], [5.059, 10.08, 8.226], [9.538, 3.116, 11.383], [1.986, 6.668, 11.915], [8.379, 0.41, 11.616], [2.215, 3.978, 16.321], [1.655, 9.515, 12.388], [6.963, 6.134, 7.994], [6.933, 4.547, 8.284], [9.798, 0.326, 10.947], [4.485, 0.013, 5.016], [2.357, 8.225, 11.714], [4.47, 0.942, 7.53], [10.421, 1.84, 10.97], [0.477, 1.61, 7.673], [4.698, 9.013, 7.078], [1.615, 8.083, 6.865], [1.886, 6.015, 10.428], [10.201, 5.826, 9.116], [4.222, 6.594, 6.359], [9.075, 2.645, 15.575], [8.224, 3.495, 10.509], [10.227, 4.294, 7.016], [6.672, 10.283, 8.393], [6.745, 7.272, 10.93], [4.934, 0.486, 11.882], [5.058, 1.201, 6.013], [9.14, 3.148, 12.973], [3.952, 9.093, 5.615], [9.951, 10.333, 9.439], [4.401, 7.62, 5.079], [2.312, 8.982, 5.656], [0.42, 6.954, 6.793], [1.631, 9.446, 13.999], [8.428, 6.353, 7.291], [4.301, 3.19, 9.447], [5.656, 6.439, 7.102], [0.088, 9.698, 11.893], [4.059, 3.789, 7.954], [3.745, 0.488, 10.737], [3.486, 1.9, 9.994], [7.278, 3.265, 9.216], [4.502, 2.638, 5.562], [7.608, 0.792, 7.494], [0.862, 3.185, 7.49], [8.03, 2.126, 8.365], [5.744, 9.678, 12.581], [6.662, 10.55, 13.629], [0.809, 4.958, 9.91], [9.959, 5.845, 7.532], [2.048, 3.235, 6.39], [6.571, 8.847, 11.406], [10.395, 0.1, 7.927], [6.97, 7.07, 9.331], [1.39, 3.783, 8.917], [3.802, 5.15, 5.758], [4.242, 9.902, 9.614], [0.863, 3.28, 14.245], [8.996, 0.065, 7.065], [0.736, 6.566, 12.873], [4.504, 5.26, 11.721], [0.916, 9.347, 7.666], [9.968, 2.459, 14.268], [5.84, 2.715, 9.689], [3.255, 5.865, 12.595], [6.688, 1.162, 6.178], [0.052, 4.37, 11.218], [2.917, 7.122, 7.274], [7.787, 6.588, 11.941], [1.6, 0.864, 20.718], [0.891, 0.25, 17.889], [7.36, 6.265, 19.4], [6.926, 0.318, 24.923], [9.332, 7.693, 16.261], [7.503, 2.608, 18.069], [8.856, 6.094, 23.283], [4.973, 7.076, 18.824], [4.927, 0.595, 18.724], [10.12, 4.054, 22.542], [6.646, 8.353, 20.866], [8.511, 4.306, 19.162], [0.801, 10.328, 15.662], [6.504, 3.958, 20.294], [0.793, 8.831, 18.641], [5.697, 5.918, 20.473], [0.276, 2.442, 21.521], [5.454, 5.895, 23.793], [9.222, 7.659, 21.156], [5.713, 2.562, 22.144], [9.213, 2.425, 20.282], [3.767, 9.486, 23.751], [5.865, 10.123, 20.324], [10.469, 5.976, 21.911], [7.793, 7.673, 22.577], [3.934, 4.977, 20.015], [7.418, 10.107, 19.019], [4.287, 2.309, 20.801], [6.839, 4.896, 24.767], [5.316, 7.047, 15.841], [0.559, 7.595, 23.047], [5.686, 9.937, 23.733], [3.058, 7.11, 19.649], [7.519, 7.986, 17.331], [7.6, 2.761, 22.833], [6.598, 6.029, 22.191], [2.89, 2.424, 18.415], [2.856, 9.006, 18.663], [2.178, 2.558, 22.668], [4.029, 7.211, 21.492], [2.931, 0.629, 22.495], [6.252, 7.965, 23.903], [8.091, 5.185, 17.322], [8.231, 8.225, 19.348], [1.999, 6.007, 18.37], [6.572, 0.35, 22.116], [4.812, 4.181, 22.77], [10.243, 0.885, 14.072], [3.7, 6.626, 24.295], [2.972, 4.091, 21.639], [0.904, 8.483, 16.542], [7.382, 3.58, 16.179], [8.735, 9.352, 23.194], [10.079, 0.886, 22.638], [10.212, 3.409, 18.119], [9.091, 2.482, 24.872], [9.844, 9.723, 19.862], [2.027, 5.72, 22.26], [4.647, 1.372, 23.319], [1.554, 4.004, 18.283], [9.31, 9.748, 15.795], [8.369, 1.01, 23.754], [1.355, 7.949, 20.482], [10.42, 9.323, 21.935], [8.493, 4.137, 23.968], [9.827, 5.309, 20.155], [1.502, 3.659, 20.348], [3.945, 10.184, 20.964], [2.65, 7.753, 23.051], [1.645, 9.684, 22.799], [2.896, 0.592, 19.209], [6.266, 6.328, 17.402], [5.868, 9.935, 16.29], [5.148, 2.942, 18.677], [6.11, 2.181, 15.51], [6.167, 6.612, 13.89], [5.596, 4.465, 17.177], [2.404, 6.535, 15.428], [7.389, 4.89, 14.652], [9.794, 7.572, 18.277], [2.413, 0.213, 11.589], [5.454, 2.41, 13.523], [2.03, 1.366, 15.678], [4.96, 8.622, 13.475], [10.214, 6.193, 15.429], [9.308, 5.719, 13.536], [3.504, 2.917, 14.147], [9.232, 1.21, 18.521], [8.721, 9.751, 13.519], [8.194, 7.682, 14.42], [5.478, 4.509, 12.734]]}, "run_times": ["melt and quench of 2 cells with the learned potential PET-MAD, 64 runs (163 atoms): 2,218 to 5,334 s each on 4 vCPUs (AMD EPYC, Intel Xeon).", "r²SCAN relaxation in VASP, 128 runs (163 atoms): 1,166 to 4,806 s each on 16 vCPUs (AMD EPYC, Intel Xeon).", "HSE06 single point in VASP, 4 runs (163 atoms): 1,309 to 2,585 s each on 16 vCPUs (AMD EPYC, Intel Xeon)."]}